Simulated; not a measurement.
{"formula": "CaSn2S4", "space_group": "Ama2", "property": "relaxed structure and formation energy", "method": {"name": "r²SCAN+rVV10", "program": "dft"}, "notes": ["A learned potential took the relaxation's first steps, and DFT finished it. No distortion of lower symmetry was looked for, except any that an order of spins or orbitals brings, so the crystal may be unstable against one.", "The values with spin–orbit coupling rest on a further run, with no atom moved. All the others leave it out.", "The hull is built from a list of measured and predicted phases of these elements, in the same method. Most of those were relaxed by a learned potential and then loosely by DFT, which in a few left the potential's cell as it was.", "A label such as Sn1 counts that element's sites, in the structure's order.", "The formation energy is relative to fcc Ca, grey Sn and orthorhombic S₈.", "Our list of phases has no other structure of this formula, so none was compared.", "The gap in r²SCAN+rVV10 is typically 20 to 30% too narrow, by our tests."], "structure": {"cell": {"a": 9.545, "b": 9.908, "c": 7.206}, "sites": [["Ca", "4a", 0, 0, 0], ["Sn", "4b", 0.25, 0.192, 0.4576], ["Sn", "4b", 0.25, 0.279, 0.9694], ["S", "4b", 0.25, 0.0643, 0.8044], ["S", "4b", 0.25, 0.4686, 0.7623], ["S", "8c", 0.0452, 0.2679, 0.1585]], "relaxed_in": "r²SCAN+rVV10", "before_relaxation": {"source": "a calculated one from the Open Quantum Materials Database", "space_group": "Ama2", "cell": {"a": 9.66, "b": 10.107, "c": 7.268}, "sites": [["Ca", "4a", 0, 0, 0], ["Sn", "4b", 0.25, 0.1875, 0.4396], ["Sn", "4b", 0.25, 0.2743, 0.9633], ["S", "4b", 0.25, 0.061, 0.805], ["S", "4b", 0.25, 0.4596, 0.7519], ["S", "8c", 0.0497, 0.2617, 0.1616]]}}, "values": {"formation_energy_eV_per_atom": -1.003, "energy_above_hull_meV_per_atom": 81, "cohesive_energy_eV_per_atom": 4.07, "band_gap_eV": 1.53, "gap_is_direct": false, "least_direct_gap_eV": 1.98, "density_g_per_cm3": 3.95, "volume_Å3_per_atom": 24.34, "magnetic_order": "none", "formation_energy_with_spin_orbit_eV_per_atom": -0.997, "band_gap_with_spin_orbit_eV": 1.51, "least_direct_gap_with_spin_orbit_eV": 1.87, "dimensions_of_bonding": 3, "is_polar": true, "nearest_neighbours_Å": {"Sn–S": 2.39, "Ca–S": 2.84}, "neighbours": {"Ca": "8 S at 2.84 to 3.40 Å", "Sn1": "6 S at 2.62 to 3.19 Å [1 more S at 3.51 Å]", "Sn2": "4 S (2 at 2.39, 1 at 2.40 and 1 at 2.44 Å) [SnS₄ tetrahedron, angles 104 to 113°]", "S1": "2 Sn at 2.44 and 2.80 Å and 2 Ca at 2.84 Å", "S2": "2 Sn at 2.40 and 2.62 Å (109° apart) and 2 Ca at 3.06 Å", "S3": "3 Sn (1 at 2.39, 1 at 3.00 and 1 at 3.19 Å) and 2 Ca at 2.92 and 3.40 Å"}, "shortest_distances_of_other_pairs_Å": {"Sn–Sn": 3.62, "Ca–Sn": 3.66}, "lowest_mixture_of_other_formulas": [{"formula": "Sn2S3", "space_group": "Pnma", "share_of_atoms": 0.714, "formation_energy_eV_per_atom": -0.523, "structure_is_from": "the Materials Project"}, {"formula": "CaS", "space_group": "Fm-3m", "share_of_atoms": 0.286, "formation_energy_eV_per_atom": -2.485, "structure_is_from": "the Materials Project"}], "energy_above_that_mixture_meV_per_atom": 81}, "notes_on_the_results": {"notes": ["Through its 8 S, Ca shares edges with 2 Ca and 8 Sn, and corners with 4 Ca and 4 Sn. Through its 6 S, Sn1 shares edges with 6 Ca and 1 Sn, and corners with 8 Sn (Sn–S–Sn 92 to 158°). Through its 4 S, Sn2 shares edges with 2 Ca and 1 Sn, and corners with 4 Ca and 4 Sn (Sn–S–Sn 92 to 117°).", "No moments survive from a start with parallel spins.", "The band gap is indirect, from the zone-boundary point k = (0, 1, 0) to the zone-boundary point k = (0, 0.5, 0.5). The least direct gap lies at a point near k = (0.14, 1, 0). Here k is in the reciprocal axes of the conventional cell."], "on_the_method": {"known_error": "On compounds with a large volume per atom in our tests, it missed measured formation enthalpies by 0.06 eV per atom and volumes by 1.7% on average. Its competing phases and elements may have used any of our builds. Put on one zero, their energies agreed within 0.13 meV per atom in nine of ten, but about one magnetic run in fifty ended in another state."}}, "run_times": {"relaxation_and_ground_state": ["The learned potential PET-MAD, first guess at the structure, which DFT may not use (14 atoms): 16 s on 4 vCPUs (AMD EPYC).", "r²SCAN+rVV10 single point, 3 runs (14 atoms): from 9 s (18 k-points) to 20 s (100 k-points) on 4 vCPUs (AMD EPYC), summing to 48 s.", "r²SCAN+rVV10 relaxation (14 atoms, 32 k-points, 10 steps): 17 s on 16 vCPUs (AMD EPYC).", "r²SCAN+rVV10 single point with band energies, 2 runs (14 atoms, 32 k-points): 11 s (bands at 56 k-points) and 11 s (bands at 45 k-points) on 16 vCPUs (AMD EPYC).", "r²SCAN+rVV10 single point with band energies (14 atoms, 32 k-points, bands at 22 k-points): 20 s on 4 vCPUs (AMD EPYC).", "r²SCAN+rVV10+SOC single point with band energies (14 atoms, 18 k-points, bands at 12 k-points): 13 s on 16 vCPUs (AMD EPYC).", "Together these used 19 vCPU-minutes."]}}